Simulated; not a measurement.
{"formula": "FrKSb3", "space_group": "Fmmm", "property": "Mössbauer parameters", "of": {"nucleus": "121Sb"}, "method": {"name": "r²SCAN+rVV10", "program": "dft", "known_error": "In our tests its isomer shifts missed 16 measured ones by 0.5 mm/s on average, and its quadrupole couplings missed 83 measured ones of various elements, three of them Sb's, by 10% in the median."}, "notes": ["The parameters are for atoms at rest. Velocities are for the γ ray of 37.13 keV. The coupling is eQVzz, for the ground level's tabulated quadrupole moment Q of −543 mb (Stone, IAEA, INDC(NDS)-0833, 2021). A site's number counts its element's sites in the structure's order.", "The isomer shift is against InSb, from the density at the nucleus by a straight line that is fitted to the measured shifts of 16 sites. In our tests that line put InSb itself at +0.47 mm/s, and not at zero. How well it ranks similar crystals hasn't been tested.", "Spin–orbit coupling is left out, which can move the gradients at and beside Sb. In our tests it moved some heavy elements' by next to nothing, and Bi's in Bi₂Se₃ by over half.", "The remaining notes are on the crystal's structure and ground state.", "Nearly all the compounds of Fr from which the hull is built are copies of like elements' compounds, so a missing competing phase is likelier than usual."], "caution": "The crystal's structure or ground state is in some doubt; see the notes after the results.", "values": {"sites": {"Sb1": {"isomer_shift_mm_per_s": -0.78, "quadrupole_coupling_mm_per_s": 12.84, "Vzz_1e21_V_per_m2": -29.3, "asymmetry": 0.66, "Vzz_axis": "along b"}, "Sb2": {"isomer_shift_mm_per_s": -1.28, "quadrupole_coupling_mm_per_s": 12.97, "Vzz_1e21_V_per_m2": -29.6, "asymmetry": 0.43, "Vzz_axis": "along b"}}, "mean_isomer_shift_mm_per_s": -1.12}, "structure": {"cell": {"a": 9.024, "b": 10.897, "c": 17.782}, "sites": [["Fr", "8f", 0.25, 0.25, 0.25], ["K", "8h", 0, 0.2342, 0], ["Sb", "8i", 0, 0, 0.1503], ["Sb", "16n", 0.2259, 0, 0.4219]], "relaxed_in": "r²SCAN+rVV10", "starting_structure": "a guess, made by putting other elements into another crystal's structure, with its cell estimated from like compounds, by learned potentials and a fit to DFT's volumes"}, "ground_state": {"method": "r²SCAN+rVV10", "program": "dft", "energy_above_hull_meV_per_atom": 36, "magnetic_order": "none"}, "notes_on_the_results": {"notes": ["By Löwdin's projections, Sb1's valence shell holds 1.73 s and 3.76 p electrons, of which the p orbital along the axis of Vzz holds 1.56 electrons, and the two across it 1.10 each on average; Sb2's valence shell holds 1.75 s and 3.63 p electrons, of which the p orbital along the axis of Vzz holds 1.52 electrons, and the two across it 1.05 each on average. These counts move charge from anions to cations, so they compare only between sites with like neighbours, and to about 0.03 electron. In our tests such counts followed large changes of a gradient, but not always those of about 10%. In a few test crystals an s electron was worth about −19 mm/s of shift, and a p electron +1.", "The remaining notes are on the crystal's structure and ground state.", "The ground state's bands, in r²SCAN+rVV10, touch or overlap only slightly, and that functional can close a real gap."]}, "run_times": {"this_property": ["r²SCAN+rVV10 single point with electric field gradients, 2 runs (10 atoms): 24 s (972 k-points) and 33 s (432 k-points) on 16 vCPUs.", "r²SCAN+rVV10 single point (10 atoms, 192 k-points): 13 s on 16 vCPUs (AMD EPYC).", "Together these used 19 vCPU-minutes."]}}